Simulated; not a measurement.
{"formula": "C7H3CdNO4", "space_group": "P2_1/c", "property": "band gap under pressure", "method": {"name": "r²SCAN+rVV10, from cells of slightly less and more volume with the shape and atoms relaxed, at 0 K", "program": "dft", "known_error": "In our tests of r²SCAN on nine mostly stiff crystals without moments, the gap's dE/d ln V was on average 1.0 eV from the measured one and its dE/dP 7 meV per GPa, though a soft crystal's error per GPa can be many times that."}, "notes": ["Its molecules, chains or layers are only weakly bound to one another, so the modulus, and any slope per GPa, is rough.", "The remaining notes are on the crystal's structure and ground state.", "The gap in r²SCAN+rVV10 is typically 20 to 30% too narrow, by our tests."], "structure": {"cell": {"a": 10.737, "b": 7.874, "c": 8.541, "beta": 113.14}, "sites": [["Cd", "4e", 0.1383, 0.1318, 0.4642], ["C", "4e", 0.0831, 0.7398, 0.4016], ["C", "4e", 0.2173, 0.7377, 0.8858], ["C", "4e", 0.2546, 0.0571, 0.869], ["C", "4e", 0.2923, 0.626, 0.3652], ["C", "4e", 0.3642, 0.5429, 0.8476], ["C", "4e", 0.4109, 0.6622, 0.3424], ["C", "4e", 0.4469, 0.6713, 0.831], ["O", "4e", 0.0061, 0.6249, 0.3193], ["O", "4e", 0.059, 0.6524, 0.9967], ["O", "4e", 0.2271, 0.107, 0.9912], ["O", "4e", 0.2618, 0.1516, 0.7537], ["N", "4e", 0.2555, 0.576, 0.8814], ["H", "4e", 0.3838, 0.0903, 0.3351], ["H", "4e", 0.4748, 0.5594, 0.334], ["H", "4e", 0.461, 0.1433, 0.6876]], "relaxed_in": "r²SCAN+rVV10", "starting_structure": "a measured one from the Crystallography Open Database"}, "values": {"gap_slope_with_pressure_meV_per_GPa": -86.5, "gap_slope_with_log_volume_eV": 1.9, "least_direct_gap_slope_with_log_volume_eV": 1.61, "hydrostatic_bulk_modulus_GPa": 22.0}, "ground_state": {"method": "r²SCAN+rVV10", "program": "dft", "energy_above_hull_meV_per_atom": 211, "band_gap_eV": 3.42, "magnetic_order": "none"}, "notes_on_the_results": {"notes": ["With 2% less and more volume (steps of 0.02 in ln V), and the shape and atoms relaxed, the pressure changes by +0.49 and −0.39 GPa, which is a bulk modulus of 22.0 GPa. Each 1% of volume changes a by 0.46%, b by 0.02% and c by 0.28%, and the angles too.", "The r²SCAN+rVV10 gap changes by −39 meV when squeezed and by +37 meV when stretched, so dE/d ln V is 1.90 eV and dE/dP is −86.5 meV per GPa.", "The least direct gap changes by −33 meV when squeezed and by +32 meV when stretched, so its dE/d ln V is 1.61 eV and its dE/dP is −73.4 meV per GPa."]}, "run_times": {"this_property": ["r²SCAN+rVV10 relaxation in a fixed cell, 9 runs (64 atoms, 72 k-points): from 23 s (1 step) to 4.0 min (8 steps) on 16 vCPUs, summing to 14 min.", "r²SCAN+rVV10 single point with band energies, 3 runs (64 atoms, 16 k-points, bands at 47 k-points): 21 to 24 s each on 16 vCPUs (AMD EPYC), summing to 66 s.", "Together these used 4.0 vCPU-hours."]}}